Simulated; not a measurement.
{"formula": "Ba3Ti2S7", "space_group": "I4/mmm", "property": "surface energy and band edges", "of": {"face": "(1 1 0)", "termination": "half a plane of S, with Ba3Ti2S3 at 1.70 Å beneath it as cut"}, "method": {"name": "r²SCAN on a slab, with HSE06 for the band edges that are marked so", "program": "dft", "known_error": "In our tests on ten faces, ionisation energies were on average 0.4 eV off in HSE06 and 0.8 in r²SCAN, and up to 1.1 and 1.7 too low (MgO), and seven faces' affinities 0.3 and 0.4 eV off on average, and up to 0.9 and 1.2; the surface energy is untested."}, "notes": ["The cut leaves half of one plane on each side, and a face that ends in a whole plane can have very different values.", "The cut breaks 16.3 Ba–S (3.24 to 3.41 Å) and 4.7 Ti–S (2.40 Å) bonds per nm², for the two new faces together.", "The slab is bare and stoichiometric. A learned potential (PET-OMat) chose its cut and starting positions, from which r²SCAN relaxed it, with its middle held. A reconstruction may have been missed."], "caution": "Some of these results are doubtful; see the notes after them.", "values": {"surface_energy_J_per_m2": 0.43, "ionisation_energy_eV": 5.55, "electron_affinity_eV": 5.44, "ionisation_energy_hse06_eV": 5.87, "electron_affinity_hse06_eV": 5.28, "gap_at_face_eV": 0.11, "tensile_surface_stress_averaged_over_directions_N_per_m": 0.4, "outer_atoms_move_out_from_slab_middle_A": {"S": -0.16}}, "structure": {"cell": {"a": 4.796, "c": 25.34}, "sites": [["Ba", "2a", 0, 0, 0], ["Ba", "4e", 0, 0, 0.1812], ["Ti", "4e", 0, 0, 0.4015], ["S", "2b", 0, 0, 0.5], ["S", "4e", 0, 0, 0.3058], ["S", "8g", 0, 0.5, 0.0951]], "relaxed_in": "r²SCAN", "starting_structure": "a calculated one from the Alexandria database", "slab": {"atoms": 60, "thickness_A": 17.0, "surface_cell": {"a": 6.78, "b": 13.12, "gamma": 105.0}}}, "ground_state": {"method": "r²SCAN", "program": "dft", "energy_above_hull_meV_per_atom": 38, "magnetic_order": "none"}, "notes_on_the_results": {"notes": ["Those differ slightly, which adds to the error of any difference between the runs, and can by itself fail a check.", "The surface energy isn't converged with thickness: a thinner slab gives 0.49 J/m².", "The surface stress isn't converged with thickness: a thinner slab gives 0.8 N/m.", "The remaining notes are on the crystal's structure and ground state.", "In r²SCAN, a gap as narrow as this crystal's is often half the real one, or less."]}, "run_times": {"this_property": ["The learned potential PET-OMat, first guess at the structure, which DFT may not use (12 atoms): 8 s on 4 vCPUs (Intel Xeon).", "The learned potential PET-OMat, screening and relaxations of candidate slabs, 3 runs (at most 128 atoms): from 71 s (1 face) to 6.8 min (14 faces) on 16 vCPUs (AMD EPYC), summing to 9.4 min.", "r²SCAN relaxation in a fixed cell (12 atoms, 25 k-points, cell with vacuum, 5 steps): 19 s on 4 vCPUs (Intel Xeon).", "r²SCAN relaxation in a fixed cell, 7 runs (cell with vacuum): from 14 s (24 atoms, 25 k-points, 3 steps) to 4.2 min (120 atoms, 6 k-points, 9 steps) on 16 vCPUs (Intel Xeon), summing to 13 min.", "r²SCAN single point, 5 runs: from 11 s (12 atoms, 16 k-points, cell with vacuum) to 46 s (24 atoms, 36 k-points, cell with vacuum) on 4 vCPUs (Intel Xeon), summing to 1.9 min.", "r²SCAN single point, 10 runs: from 22 s (24 atoms, 72 k-points) to 2.1 min (120 atoms, 9 k-points, cell with vacuum) on 16 vCPUs (Intel Xeon), summing to 11 min.", "r²SCAN single point with band energies, 4 runs (cell with vacuum): from 24 s (24 atoms, 36 k-points, bands at 17 k-points) to 4.2 min (120 atoms, 9 k-points, bands at 14 k-points) on 16 vCPUs (Intel Xeon), summing to 9.6 min.", "r²SCAN single point with band energies, 2 runs (12 atoms, bands at 1 k-point): 11 s (64 k-points) and 11 s (72 k-points) on 4 vCPUs (Intel Xeon).", "HSE06 single point with band energies (12 atoms, 64 k-points, bands at 1 k-point): 13 s on 16 vCPUs (Intel Xeon).", "HSE06 single point (12 atoms, 64 k-points): 28 min on 16 vCPUs (AMD EPYC).", "HSE06 single point with band energies (12 atoms, 64 k-points, bands at 3 k-points): 30 s on 16 vCPUs (AMD EPYC).", "HSE06 single point, 4 runs (cell with vacuum): from 20 s (12 atoms, 16 k-points) to 9.2 min (72 atoms, 4 k-points) on 16 vCPUs (Intel Xeon), summing to 19 min.", "Together these used 24 vCPU-hours.", "These runs were for 4 cuts of its faces together."]}}